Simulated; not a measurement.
{"material": "Hg₀.₁₈₇₅Mg₀.₈₁₂₅Te/In₀.₉₃₇₅Ga₀.₀₆₂₅Sb on InSb(110)", "family": "junctions between semiconductors of different families", "design": {"substrate": "InSb", "face": "110", "first": "Hg0.1875Mg0.8125Te", "second": "In0.9375Ga0.0625Sb"}, "junction": "Hg₀.₁₈₇₅Mg₀.₈₁₂₅Te/In₀.₉₃₇₅Ga₀.₀₆₂₅Sb on InSb(110)", "substrate": "InSb", "face": "110", "method": "VASP. Each layer is strained to the substrate's lattice and relaxed in r²SCAN+rVV10. Its band edges are HSE06's, plus the shift that spin–orbit coupling gives the valence edge in r²SCAN. A superlattice of the two, relaxed in r²SCAN, lines them up. An alloy's conduction edge is the centre of its lowest unfolded valley. Its valence edge comes from the centre of its cell's three top levels, split again by the standard three-band formula, with its parents' calculated splitting under this strain and the cell's own strength of spin–orbit coupling.", "check_against_measurements": {"summary": "Against 14 measured junctions between families, the barrier for holes missed by 0.38 eV on average and by up to 0.75. Ten have germanium or its tin alloy as one side, six of them from one laboratory, and all ten steps came out too large in size. Only two join a III–V to a II–VI, and both came out about 0.2 eV too small. The other two, with silicon and copper chloride, came out 0.6 eV too small, and silicon-rich layers were left out of these rules after that was seen. Ten were measured on (001), where the offset depends on the interface's make-up, and all were calculated on (110). Barriers for electrons missed by 0.34 on average, their changes were no better than predicting none, and the gaps weren't scored.", "properties": {"barrier for holes": {"bar": "missed, with values 0.38 eV off on average against a bar of 0.34, though its error in a change is 0.17 where predicting no change has 0.49", "least_change_taken_as_resolved": "0.65 eV"}}, "failed": {"barrier for electrons": "an error in a change of 0.34 eV, against a bar of 0.17 and 0.33 for predicting no change"}}, "limits": "The atoms are at rest and the interfaces abrupt. Each layer is taken as coherent and uniform, whether or not it could be grown so. This method's gaps are mostly too small, by up to about 0.3 eV in cubic III–V compounds, 0.5 in cubic II–VI ones and 0.9 in ZnO, so it can close a narrow gap that is really open. Real interfaces between families mix and dope each other, which is left out. Against the centre of the top levels in cells of 256 atoms, in r²SCAN without spin–orbit coupling, an alloy's valence edge was mostly within 0.04 eV, but up to 0.12 too low in alloys of very unlike anions, whose highest, partly localised level lay up to 0.18 above it. The small cell also mixes the valleys, so the conduction edge can lie 0.3 eV above the cell's lowest level, and is then uncertain by about 0.1. A layer has next to no gap, so its conduction edge is in doubt.", "definition": "A barrier is the step in energy that a carrier meets in passing from the first layer into the second, as the mean of the superlattice's two interfaces. For electrons it is the second layer's conduction edge less the first's, and for holes the first layer's valence edge less the second's.", "barriers_eV": {"HSE06": {"electrons": -0.835, "holes": -1.133}, "HSE06 with spin–orbit coupling": {"electrons": -0.835, "holes": -1.134}}, "alignment_as_calculated": "of no ordinary type, since a layer has next to no gap", "first_layer": {"material": "Hg0.1875Mg0.8125Te", "cell": "one special quasirandom structure of 32 atoms", "unstrained_a_by_Vegards_law_A": 6.468, "mean_strain_in_plane_percent": 0.91, "strain_along_growth_axis_percent": -0.89, "mean_tensile_stress_in_plane_GPa": 0.6, "mean_bond_lengths_A": {"Hg–Te": 2.848, "Mg–Te": 2.801}, "band_gap_eV": {"HSE06": 2.195, "HSE06 with spin–orbit coupling": 1.982}, "HSE06_valleys_above_conduction_edge_eV": {"Γ": [0.0], "X": [1.02, 1.02, 1.09], "L": [1.09, 1.09, 1.17, 1.17], "Δ": [1.14, 1.14, 1.19]}, "splitting_of_top_two_valence_bands_from_its_parents_under_this_strain_eV": 0.059, "small_cells_own_highest_level_above_the_valence_edge_eV": 0.005, "structure_before_relaxing": {"cell_A": [[9.231, 0.0, 0.0], [0.0, 13.054, 0.0], [0.0, 0.0, 9.097]], "symbols": ["Hg", "Te", "Mg", "Te", "Mg", "Te", "Mg", "Te", "Hg", "Te", "Mg", "Te", "Mg", "Te", "Mg", "Te", "Mg", "Te", "Mg", "Te", "Mg", "Te", "Mg", "Te", "Hg", "Te", "Mg", "Te", "Mg", "Te", "Mg", "Te"], "positions_A": [[0.0, 0.0, 1.137], [0.0, 1.632, 3.412], [2.308, 3.264, 3.412], [2.308, 4.895, 1.137], [0.0, 0.0, 5.686], [0.0, 1.632, 7.96], [2.308, 3.264, 7.96], [2.308, 4.895, 5.686], [0.0, 6.527, 1.137], [0.0, 8.159, 3.412], [2.308, 9.79, 3.412], [2.308, 11.422, 1.137], [0.0, 6.527, 5.686], [0.0, 8.159, 7.96], [2.308, 9.79, 7.96], [2.308, 11.422, 5.686], [4.615, 0.0, 1.137], [4.615, 1.632, 3.412], [6.923, 3.264, 3.412], [6.923, 4.895, 1.137], [4.615, 0.0, 5.686], [4.615, 1.632, 7.96], [6.923, 3.264, 7.96], [6.923, 4.895, 5.686], [4.615, 6.527, 1.137], [4.615, 8.159, 3.412], [6.923, 9.79, 3.412], [6.923, 11.422, 1.137], [4.615, 6.527, 5.686], [4.615, 8.159, 7.96], [6.923, 9.79, 7.96], [6.923, 11.422, 5.686]]}, "structure_after_relaxing": {"cell_A": [[9.231, 0.0, 0.0], [0.0, 13.054, 0.0], [0.0, 0.0, 9.066]], "symbols": ["Hg", "Te", "Mg", "Te", "Mg", "Te", "Mg", "Te", "Hg", "Te", "Mg", "Te", "Mg", "Te", "Mg", "Te", "Mg", "Te", "Mg", "Te", "Mg", "Te", "Mg", "Te", "Hg", "Te", "Mg", "Te", "Mg", "Te", "Mg", "Te"], "positions_A": [[-0.0, -0.017, 1.132], [-0.004, 1.666, 3.436], [2.31, 3.25, 3.411], [2.307, 4.86, 1.133], [0.0, -0.023, 5.665], [0.001, 1.663, 7.894], [2.311, 3.25, 7.924], [2.308, 4.908, 5.666], [-0.0, 6.525, 1.128], [0.0, 8.194, 3.435], [2.307, 9.781, 3.402], [2.344, 11.407, 1.132], [0.0, 6.509, 5.665], [0.0, 8.196, 7.892], [2.307, 9.782, 7.931], [2.309, 11.435, 5.665], [4.616, -0.001, 1.132], [4.615, 1.641, 3.4], [6.915, 3.257, 3.427], [6.925, 4.858, 1.14], [4.615, -0.011, 5.666], [4.616, 1.641, 7.93], [6.921, 3.249, 7.928], [6.923, 4.913, 5.676], [4.618, 6.52, 1.127], [4.616, 8.191, 3.434], [6.924, 9.782, 3.402], [6.887, 11.406, 1.132], [4.615, 6.509, 5.665], [4.615, 8.194, 7.892], [6.924, 9.782, 7.93], [6.922, 11.436, 5.665]]}}, "second_layer": {"material": "In0.9375Ga0.0625Sb", "cell": "one special quasirandom structure of 32 atoms", "unstrained_a_by_Vegards_law_A": 6.501, "mean_strain_in_plane_percent": 0.4, "strain_along_growth_axis_percent": -0.29, "mean_tensile_stress_in_plane_GPa": 0.4, "mean_bond_lengths_A": {"Ga–Sb": 2.695, "In–Sb": 2.829}, "band_gap_eV": {"HSE06": 0.228, "HSE06 with spin–orbit coupling": 0.013}, "HSE06_valleys_above_conduction_edge_eV": {"Γ": [0.0], "L": [0.73, 0.73, 0.79, 0.79], "Δ": [1.45, 1.45, 1.44], "X": [1.55, 1.55, 1.52]}, "splitting_of_top_two_valence_bands_from_its_parents_under_this_strain_eV": 0.031, "small_cells_own_highest_level_above_the_valence_edge_eV": 0.001, "structure_before_relaxing": {"cell_A": [[9.231, 0.0, 0.0], [0.0, 13.054, 0.0], [0.0, 0.0, 9.172]], "symbols": ["In", "Sb", "In", "Sb", "In", "Sb", "In", "Sb", "In", "Sb", "In", "Sb", "In", "Sb", "In", "Sb", "In", "Sb", "In", "Sb", "In", "Sb", "In", "Sb", "In", "Sb", "In", "Sb", "In", "Sb", "Ga", "Sb"], "positions_A": [[0.0, 0.0, 1.146], [0.0, 1.632, 3.439], [2.308, 3.264, 3.439], [2.308, 4.895, 1.146], [0.0, 0.0, 5.732], [0.0, 1.632, 8.025], [2.308, 3.264, 8.025], [2.308, 4.895, 5.732], [0.0, 6.527, 1.146], [0.0, 8.159, 3.439], [2.308, 9.79, 3.439], [2.308, 11.422, 1.146], [0.0, 6.527, 5.732], [0.0, 8.159, 8.025], [2.308, 9.79, 8.025], [2.308, 11.422, 5.732], [4.615, 0.0, 1.146], [4.615, 1.632, 3.439], [6.923, 3.264, 3.439], [6.923, 4.895, 1.146], [4.615, 0.0, 5.732], [4.615, 1.632, 8.025], [6.923, 3.264, 8.025], [6.923, 4.895, 5.732], [4.615, 6.527, 1.146], [4.615, 8.159, 3.439], [6.923, 9.79, 3.439], [6.923, 11.422, 1.146], [4.615, 6.527, 5.732], [4.615, 8.159, 8.025], [6.923, 9.79, 8.025], [6.923, 11.422, 5.732]]}, "structure_after_relaxing": {"cell_A": [[9.231, 0.0, 0.0], [0.0, 13.054, 0.0], [0.0, 0.0, 9.167]], "symbols": ["In", "Sb", "In", "Sb", "In", "Sb", "In", "Sb", "In", "Sb", "In", "Sb", "In", "Sb", "In", "Sb", "In", "Sb", "In", "Sb", "In", "Sb", "In", "Sb", "In", "Sb", "In", "Sb", "In", "Sb", "Ga", "Sb"], "positions_A": [[-0.02, -0.031, 1.129], [-0.01, 1.608, 3.438], [2.308, 3.261, 3.438], [2.308, 4.927, 1.135], [-0.02, -0.031, 5.747], [0.001, 1.636, 8.021], [2.308, 3.266, 8.021], [2.308, 4.927, 5.74], [-0.017, 6.55, 1.125], [-0.0, 8.162, 3.438], [2.308, 9.787, 3.438], [2.308, 11.425, 1.145], [-0.017, 6.55, 5.751], [-0.095, 8.246, 8.021], [2.308, 9.784, 8.021], [2.308, 11.425, 5.73], [4.636, -0.031, 1.129], [4.626, 1.608, 3.438], [6.923, 3.253, 3.438], [6.923, 4.898, 1.147], [4.636, -0.031, 5.747], [4.615, 1.636, 8.021], [6.923, 3.26, 8.021], [6.923, 4.898, 5.729], [4.632, 6.55, 1.125], [4.615, 8.162, 3.438], [6.923, 9.788, 3.438], [6.923, 11.342, 1.053], [4.632, 6.55, 5.751], [4.71, 8.246, 8.021], [6.923, 9.789, 8.021], [6.923, 11.342, 5.823]]}}, "superlattice_before_relaxing": {"cell_A": [[9.231, 0.0, 0.0], [0.0, 13.054, 0.0], [0.0, 0.0, 36.467]], "symbols": ["Hg", "Te", "Mg", "Te", "Mg", "Te", "Mg", "Te", "Hg", "Te", "Mg", "Te", "Mg", "Te", "Mg", "Te", "Mg", "Te", "Mg", "Te", "Mg", "Te", "Mg", "Te", "Hg", "Te", "Mg", "Te", "Mg", "Te", "Mg", "Te", "Hg", "Te", "Mg", "Te", "Mg", "Te", "Mg", "Te", "Hg", "Te", "Mg", "Te", "Mg", "Te", "Mg", "Te", "Mg", "Te", "Mg", "Te", "Mg", "Te", "Mg", "Te", "Hg", "Te", "Mg", "Te", "Mg", "Te", "Mg", "Te", "In", "Sb", "In", "Sb", "In", "Sb", "In", "Sb", "In", "Sb", "In", "Sb", "In", "Sb", "In", "Sb", "In", "Sb", "In", "Sb", "In", "Sb", "In", "Sb", "In", "Sb", "In", "Sb", "In", "Sb", "Ga", "Sb", "In", "Sb", "In", "Sb", "In", "Sb", "In", "Sb", "In", "Sb", "In", "Sb", "In", "Sb", "In", "Sb", "In", "Sb", "In", "Sb", "In", "Sb", "In", "Sb", "In", "Sb", "In", "Sb", "In", "Sb", "Ga", "Sb"], "positions_A": [[9.23, 13.037, 1.132], [9.227, 1.666, 3.436], [2.31, 3.25, 3.411], [2.307, 4.86, 1.133], [0.0, 13.031, 5.665], [0.001, 1.663, 7.894], [2.311, 3.25, 7.924], [2.308, 4.908, 5.666], [9.23, 6.525, 1.128], [0.0, 8.194, 3.435], [2.307, 9.781, 3.402], [2.344, 11.407, 1.132], [0.0, 6.509, 5.665], [0.0, 8.196, 7.892], [2.307, 9.782, 7.931], [2.309, 11.435, 5.665], [4.616, 13.053, 1.132], [4.615, 1.641, 3.4], [6.915, 3.257, 3.427], [6.925, 4.858, 1.14], [4.615, 13.043, 5.666], [4.616, 1.641, 7.93], [6.921, 3.249, 7.928], [6.923, 4.913, 5.676], [4.618, 6.52, 1.127], [4.616, 8.191, 3.434], [6.924, 9.782, 3.402], [6.887, 11.406, 1.132], [4.615, 6.509, 5.665], [4.615, 8.194, 7.892], [6.924, 9.782, 7.93], [6.922, 11.436, 5.665], [9.23, 13.037, 10.198], [9.227, 1.666, 12.502], [2.31, 3.25, 12.477], [2.307, 4.86, 10.199], [0.0, 13.031, 14.731], [0.001, 1.663, 16.96], [2.311, 3.25, 16.991], [2.308, 4.908, 14.733], [9.23, 6.525, 10.194], [0.0, 8.194, 12.501], [2.307, 9.781, 12.468], [2.344, 11.407, 10.199], [0.0, 6.509, 14.732], [0.0, 8.196, 16.958], [2.307, 9.782, 16.997], [2.309, 11.435, 14.731], [4.616, 13.053, 10.198], [4.615, 1.641, 12.466], [6.915, 3.257, 12.493], [6.925, 4.858, 10.206], [4.615, 13.043, 14.732], [4.616, 1.641, 16.996], [6.921, 3.249, 16.994], [6.923, 4.913, 14.743], [4.618, 6.52, 10.193], [4.616, 8.191, 12.5], [6.924, 9.782, 12.468], [6.887, 11.406, 10.198], [4.615, 6.509, 14.731], [4.615, 8.194, 16.959], [6.924, 9.782, 16.997], [6.922, 11.436, 14.731], [9.21, 13.023, 19.261], [9.22, 1.608, 21.57], [2.308, 3.261, 21.57], [2.308, 4.927, 19.267], [9.21, 13.023, 23.879], [0.001, 1.636, 26.154], [2.308, 3.266, 26.154], [2.308, 4.927, 23.873], [9.213, 6.55, 19.257], [9.23, 8.162, 21.57], [2.308, 9.787, 21.57], [2.308, 11.425, 19.278], [9.213, 6.55, 23.883], [9.136, 8.246, 26.154], [2.308, 9.784, 26.154], [2.308, 11.425, 23.863], [4.636, 13.023, 19.261], [4.626, 1.608, 21.57], [6.923, 3.253, 21.57], [6.923, 4.898, 19.279], [4.636, 13.023, 23.879], [4.615, 1.636, 26.154], [6.923, 3.26, 26.154], [6.923, 4.898, 23.861], [4.632, 6.55, 19.257], [4.615, 8.162, 21.57], [6.923, 9.788, 21.57], [6.923, 11.342, 19.185], [4.632, 6.55, 23.883], [4.71, 8.246, 26.154], [6.923, 9.789, 26.154], [6.923, 11.342, 23.955], [9.21, 13.023, 28.429], [9.22, 1.608, 30.737], [2.308, 3.261, 30.737], [2.308, 4.927, 28.435], [9.21, 13.023, 33.046], [0.001, 1.636, 35.321], [2.308, 3.266, 35.321], [2.308, 4.927, 33.04], [9.213, 6.55, 28.424], [9.23, 8.162, 30.737], [2.308, 9.787, 30.737], [2.308, 11.425, 28.445], [9.213, 6.55, 33.05], [9.136, 8.246, 35.321], [2.308, 9.784, 35.321], [2.308, 11.425, 33.03], [4.636, 13.023, 28.429], [4.626, 1.608, 30.737], [6.923, 3.253, 30.737], [6.923, 4.898, 28.446], [4.636, 13.023, 33.046], [4.615, 1.636, 35.321], [6.923, 3.26, 35.321], [6.923, 4.898, 33.029], [4.632, 6.55, 28.424], [4.615, 8.162, 30.737], [6.923, 9.788, 30.737], [6.923, 11.342, 28.352], [4.632, 6.55, 33.05], [4.71, 8.246, 35.321], [6.923, 9.789, 35.321], [6.923, 11.342, 33.123]]}, "superlattice_after_relaxing": {"cell_A": [[9.231, 0.0, 0.0], [0.0, 13.054, 0.0], [0.0, 0.0, 36.467]], "symbols": ["Hg", "Te", "Mg", "Te", "Mg", "Te", "Mg", "Te", "Hg", "Te", "Mg", "Te", "Mg", "Te", "Mg", "Te", "Mg", "Te", "Mg", "Te", "Mg", "Te", "Mg", "Te", "Hg", "Te", "Mg", "Te", "Mg", "Te", "Mg", "Te", "Hg", "Te", "Mg", "Te", "Mg", "Te", "Mg", "Te", "Hg", "Te", "Mg", "Te", "Mg", "Te", "Mg", "Te", "Mg", "Te", "Mg", "Te", "Mg", "Te", "Mg", "Te", "Hg", "Te", "Mg", "Te", "Mg", "Te", "Mg", "Te", "In", "Sb", "In", "Sb", "In", "Sb", "In", "Sb", "In", "Sb", "In", "Sb", "In", "Sb", "In", "Sb", "In", "Sb", "In", "Sb", "In", "Sb", "In", "Sb", "In", "Sb", "In", "Sb", "In", "Sb", "Ga", "Sb", "In", "Sb", "In", "Sb", "In", "Sb", "In", "Sb", "In", "Sb", "In", "Sb", "In", "Sb", "In", "Sb", "In", "Sb", "In", "Sb", "In", "Sb", "In", "Sb", "In", "Sb", "In", "Sb", "In", "Sb", "Ga", "Sb"], "positions_A": [[9.209, 13.115, 0.998], [9.231, 1.576, 3.464], [2.307, 3.162, 3.406], [2.31, 4.907, 1.194], [-0.0, 12.947, 5.679], [-0.001, 1.589, 7.899], [2.316, 3.165, 7.905], [2.313, 4.82, 5.661], [9.204, 6.627, 0.998], [0.001, 8.105, 3.49], [2.302, 9.669, 3.468], [2.308, 11.372, 1.236], [0.002, 6.405, 5.687], [-0.001, 8.121, 7.895], [2.306, 9.705, 7.925], [2.311, 11.373, 5.687], [4.637, 12.939, 1.199], [4.617, 1.557, 3.438], [6.926, 3.147, 3.445], [6.923, 4.856, 1.224], [4.615, 12.964, 5.693], [4.616, 1.564, 7.944], [6.915, 3.165, 7.913], [6.919, 4.827, 5.678], [4.645, 6.631, 1.008], [4.618, 8.119, 3.488], [6.933, 9.67, 3.404], [6.926, 11.283, 1.076], [4.615, 6.415, 5.683], [4.616, 8.12, 7.897], [6.924, 9.711, 7.896], [6.919, 11.369, 5.637], [9.229, 12.962, 10.197], [9.23, 1.583, 12.515], [2.315, 3.159, 12.457], [2.308, 4.773, 10.187], [-0.002, 12.929, 14.72], [-0.001, 1.579, 16.955], [2.307, 3.185, 16.955], [2.308, 4.828, 14.695], [9.23, 6.447, 10.194], [-0.001, 8.12, 12.507], [2.307, 9.697, 12.44], [2.349, 11.333, 10.19], [-0.001, 6.41, 14.711], [-0.001, 8.104, 16.955], [2.307, 9.712, 16.946], [2.309, 11.354, 14.688], [4.617, 12.98, 10.2], [4.615, 1.555, 12.472], [6.915, 3.157, 12.455], [6.924, 4.774, 10.191], [4.616, 12.938, 14.712], [4.616, 1.579, 16.952], [6.923, 3.185, 16.944], [6.922, 4.829, 14.687], [4.617, 6.446, 10.196], [4.616, 8.117, 12.511], [6.923, 9.701, 12.441], [6.881, 11.327, 10.177], [4.615, 6.411, 14.716], [4.616, 8.106, 16.958], [6.923, 9.719, 16.977], [6.921, 11.348, 14.703], [9.234, 13.029, 19.376], [9.226, 1.723, 21.587], [2.307, 3.377, 21.581], [2.307, 4.874, 19.192], [9.21, 13.102, 23.871], [0.001, 1.718, 26.148], [2.308, 3.352, 26.162], [2.307, 5.026, 23.889], [9.233, 6.482, 19.366], [9.231, 8.258, 21.551], [2.308, 9.9, 21.521], [2.306, 11.428, 19.161], [9.209, 6.645, 23.869], [9.135, 8.331, 26.152], [2.308, 9.869, 26.154], [2.308, 11.499, 23.85], [4.611, 13.028, 19.375], [4.619, 1.722, 21.587], [6.922, 3.369, 21.531], [6.923, 4.888, 19.166], [4.636, 13.104, 23.875], [4.613, 1.716, 26.157], [6.922, 3.344, 26.153], [6.922, 4.982, 23.853], [4.612, 6.481, 19.367], [4.614, 8.258, 21.551], [6.922, 9.896, 21.578], [6.923, 11.429, 19.213], [4.636, 6.645, 23.868], [4.711, 8.33, 26.15], [6.922, 9.873, 26.174], [6.922, 11.419, 23.978], [9.211, 13.11, 28.425], [9.221, 1.693, 30.737], [2.308, 3.346, 30.76], [2.307, 5.007, 28.452], [9.209, 13.118, 33.052], [-0.0, 1.735, 35.313], [2.359, 3.291, 35.312], [2.311, 5.006, 33.073], [9.214, 6.633, 28.421], [9.231, 8.242, 30.741], [2.307, 9.876, 30.761], [2.307, 11.507, 28.456], [9.215, 6.628, 33.054], [9.138, 8.321, 35.314], [2.313, 9.837, 35.296], [2.319, 11.536, 33.051], [4.634, 13.109, 28.439], [4.626, 1.694, 30.753], [6.923, 3.34, 30.759], [6.923, 4.979, 28.457], [4.636, 13.166, 33.1], [4.612, 1.62, 35.467], [6.869, 3.281, 35.318], [6.919, 4.978, 33.066], [4.632, 6.631, 28.416], [4.614, 8.246, 30.73], [6.923, 9.871, 30.753], [6.923, 11.428, 28.371], [4.631, 6.633, 33.038], [4.711, 8.311, 35.311], [6.92, 9.831, 35.261], [6.911, 11.45, 33.125]]}, "run_times": ["r²SCAN+rVV10 relaxation of a strained layer in VASP, 2 runs (32 atoms): 2,306 to 4,772 s each on 16 vCPUs (AMD EPYC).", "r²SCAN and HSE06 levels of a strained layer in VASP, 2 runs (32 atoms): 1,440 to 3,280 s each on 16 vCPUs (AMD EPYC, Intel Xeon).", "r²SCAN levels of a strained layer, without and with spin–orbit coupling, in VASP, 2 runs (32 atoms): 955 to 1,129 s each on 16 vCPUs (AMD EPYC, Intel Xeon).", "r²SCAN relaxation of the superlattice in VASP (128 atoms): 3,952 s on 60 vCPUs (AMD EPYC)."]}